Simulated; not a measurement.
{"title": "F• breaking the Si–Ge back bond of (*Ge)(*GeF)(*Si)SiF, from the Si side, on Si₀.₅Ge₀.₅(100)-(2×1), with one F on each dimer atom, at site 2", "sort": "a radical's attack on a back bond", "process": "chemical etching, by neutral molecules or atoms in a vacuum, with no ions, light or solvent", "equation": "(*Ge)(*GeF)(*Si)SiF + F(g) → (*GeF)(*Si)SiF₂ + *Ge•", "notation": "A star marks an atom that is bound to the rest of the solid, a dot a dangling bond, and (g) one molecule or atom in the gas.", "surface": "Si₀.₅Ge₀.₅(100)-(2×1), with one F on each dimer atom. It was made from the H-ended face, with F in place of each H.", "molecules": ["F, fluorine atom"], "series": [{"series": "A radical breaks one of a surface atom's bonds (the surface: Si₀.₅Ge₀.₅(100)-(2×1), with one F on each dimer atom; the site: 2; the bond: to *Ge (a back bond); the atom's end groups: F; the atom's bonds to the solid: 3; the atom that the radical attacks: the reacting one)", "what_changes": "the etchant", "here": "F"}, {"series": "A radical breaks one of a surface atom's bonds (the etchant: F; the surface: Si₀.₅Ge₀.₅(100)-(2×1), with one F on each dimer atom; the site: 2; the atom's end groups: F; the atom's bonds to the solid: 3; the atom that the radical attacks: the reacting one; the kind of bond: one to the solid)", "what_changes": "the bond", "here": "to *Ge (a back bond)"}, {"series": "A radical breaks one of a surface atom's bonds (the etchant: F; the atom's end groups: F; the atom's bonds to the solid: 3; the atom that the radical attacks: the reacting one; the kind of bond: one to the solid)", "what_changes": "the surface and its site, and where an atom has unlike bonds the one that breaks", "here": "Si₀.₅Ge₀.₅(100)-(2×1), with one F on each dimer atom; site 2; (*Ge)(*GeF)(*Si)SiF; bond to *Ge (a back bond)"}, {"series": "A radical breaks one of a surface atom's bonds (the etchant: F; the surface: Si₀.₅Ge₀.₅(100)-(2×1), with one F on each dimer atom; the site: 2; the atom's end groups at first: F; the atom that the radical attacks: the reacting one; the kind of bond: one to the solid; the earlier steps' gas: F₂)", "what_changes": "the number of earlier steps on that atom, and where an atom has unlike bonds the one that breaks", "here": "0, (*Ge)(*GeF)(*Si)SiF, bond to *Ge (a back bond)"}, {"series": "A radical breaks one of a surface atom's bonds (the etchant: X; the surface: Si₀.₅Ge₀.₅(100)-(2×1), with one X on each dimer atom; the site: atom 49, (*Ge)(*GeX)(*Si)SiX; the bond: to *Ge (a back bond); the atom's end groups: X; the atom's bonds to the solid: 3; the atom that the radical attacks: the reacting one)", "what_changes": "the halogen X", "here": "F"}], "method": {"slab": "The slab was cut from the bulk crystal, with 7 atomic layers and an H-capped back. The lowest 2 layers and their H are held. For this record DFT relaxed all but the 32 held atoms of the slab's 80 (Ge₂₈Si₂₈H₁₆F₈), in a periodic cell of 11.07 by 11.07 Å at 90° (1.22 nm²) that is 25 Å high.", "dft": "Plane-wave PAW DFT, with a cutoff of 570 eV (around which the plane waves fade out), a 2×2 mesh of k-points shifted from Γ by 0.5 and 0.5 of a step, Gaussian smearing of 0.01 eV and a dipole correction. Each gas is one molecule in a box, at the same cutoff. Structures were converged on r²SCAN+rVV10's own forces, to 0.03 eV/Å unless a doubt says otherwise, by our optimiser, in which a learned potential only chooses the next point. Each energy is then a single point with a search for lower electronic states, magnetic ones included. The values in HSE06-D3(BJ), rev-vdW-DF2 and RPBE are such single points on r²SCAN+rVV10's structures, and not those methods' own minima or saddles. RPBE has no dispersion term, so can put a state that dispersion binds, as it does a large adsorbed molecule, far too high.", "search": "Paths were searched with the potential PET-MAD (PET-MAD-S 1.6, learned from r²SCAN without spin), with D3(BJ) added. From 1 choice of reacting atoms it relaxed 110 poses with the bonds half made, tried to climb from 7 of them to saddles, and drove the bonds from 26 other starts, and found 31 paths, repeats included. The lowest paths, if any, were then tried in DFT. A lower path, or another reaction altogether, may exist. Any barrier between the gas and the path's start wasn't searched for in DFT. Beside those counts, a second search from 22 new starts, with another learned potential, offered DFT one further path. Paths that begin after some other reaction were refused. The lowest product was also sought by a second search, from new starts. Products with no other broken bond were also sought from every side of the bond. DFT's best path from those searches strayed from the named mechanism, with its top at -2.84 eV from the reactants apart in r²SCAN+rVV10. In a further try DFT led the etchant to the bond along 5 open lines, which PET-MAD had helped to choose. On a line, one of the etchant's atoms was held near points 0.2 Å apart while the rest relaxed roughly, and was then let go. Saddles were sought freely from the humps of any line that ended as asked. Of 5 starts, 2 gave the step's new bonds with no other change, and 3 took the etchant to another atom or bond. The path that is given came from that try.", "clusters": "A value “on a cluster” is the slab's in HSE06-D3(BJ), plus the named method's less HSE06-D3(BJ)'s on H15F2Ge6Si3, which is cut from each structure around the reacting atoms, with H on its 15 cut bonds. A gas is its own cluster. Those runs are the DFT code's, all-electron and scalar-relativistic, with the functionals in x2c-TZVPPall with added diffuse functions, and with no counterpoise correction. Whatever the cluster leaves out, such as most of a molecule's binding by dispersion, stays the hybrid's. As a test of the cut, the change from r²SCAN+rVV10 to HSE06-D3(BJ) in the reaction energy differs by 0.07 eV between cluster and slab, or 2% of that value.", "zero_point_terms": "They are harmonic, from the vibrations of 9 atoms at and around the reacting bonds, with all the others held.", "warnings": "The optimiser's points go through the program's interface for dynamics, which can warn of a trajectory's energy whenever the search jumps to an unrelated structure. A real change of electronic state at a given structure shows against its single point, and is then listed as a doubt."}, "known_errors": ["For five abstractions of H from silanes and germane by H or Br atoms in the gas, whose measured activation energies are 0.03 to 0.22 eV, r²SCAN+rVV10 and HSE06-D3(BJ) gave no barrier, and CCSD(T) on r²SCAN+rVV10's paths was 67% too low, so all missed our mark. The highest step of one atom's removal didn't predict the measured activation energies of eight whole etches of Si and SiO₂, and missed our mark. Three of those, all by halogens or their atoms, had a stage for which no path to a stable product was found, and the other five were off by 0.8 eV on average (about 80%).", "In a random 44 steps with a whole barrier, a harder search from another seed moved that by a mean 0.04 eV (3%), and lowered no highest saddle by over 0.05 eV, but in two it found only a barrier 0.3 or 0.5 eV (5 or 48%) higher. Of eight with a partial or stray path, it lowered one by 1.05 eV (75% of those barriers' mean). Of 11 with no barrier, it gave a saddle in one. ", "Energies are electronic ones, extrapolated to no smearing, with no zero-point, thermal or entropy terms and no spin–orbit coupling. They hold for this slab and coverage, and the slab's size wasn't varied for this case."], "doubts": ["Semilocal DFT spreads an unpaired electron too widely, which usually lowers a radical's barriers, and can remove them.", "The alloy is one random arrangement, with each layer half Ge and every dimer Si–Ge, whereas Ge gathers at a real face.", "Some of these results are doubtful; see the notes after them."], "reacting_bonds": {"mechanism_searched": "The radical binds to the reacting Si atom, and the bond parts. An attack on the bond's other atom is another step.", "site_and_mechanism": "directly", "bonds_to_form": ["Si49–F81"], "bonds_to_break": ["Si49–Ge41"]}, "outcome": "No barrier was found along this path. DFT followed it to the reacted state. It starts 0.18 eV below the reactants apart, with the gas's nearest atom 2.9 Å from one of the surface's. The etchant was led in along one line, and was let go 2.2 Å from the atom at which it was aimed. From any point to a later one the energy rose by no more than 0.01 eV. On that line the radical first bound to the bond's other atom, and was led on from there. A free one would probably rest there, and the barrier onward from there isn't given.", "values": [{"quantity": "barrier from the path's start to its end, for a radical that is led past another atom"}, {"quantity": "reaction energy", "definition": "The energy of the path's end less that of the reactants apart. It's negative where the step releases energy. The product is the minimum in which this path ends, and may not be the lowest.", "eV": {"r²SCAN+rVV10": -3.85, "HSE06-D3(BJ)": -3.56, "rev-vdW-DF2": -4.03, "RPBE": -3.49, "ωB97M-V on a cluster": -3.74}, "agreement": "The slab's 3 methods with dispersion agree on the sign, and span 0.47 eV, or 12% of r²SCAN+rVV10's value. RPBE, without dispersion, has the same sign as r²SCAN+rVV10.", "zero_point_term_to_add_eV": {"r²SCAN+rVV10": 0.06}}], "notes": ["A separate search over sites and conformers found no product of this equation alone that lies more than 0.05 eV below this path's."], "states": {"about": "All of these are r²SCAN+rVV10's, unless a key names another method. An atom's number is its place in the cell, and a bonded neighbour is any atom within about 1.3 times the sum of the covalent radii, which at a saddle can be a mere contact. Energies count from the surface before the step, with any arriving gas far away. Bader's charges are left out where their basins were doubtful, and on a slab with covalent bonds between like atoms, where their signs can mislead. Löwdin's are on another scale, and are too positive by the electrons that their orbitals miss, as their mean shows. Atoms' moments are Hirshfeld's. A slab's gap and edges are those of the whole thin slab at its k-points, surface states and underside included, so they aren't the material's own. Those points omit Γ, so they can overstate even the slab's gap, and serve only to compare states. The dipole is the whole cell's, and is positive where its positive end is on top.", "in_order": [{"state": "the surface before the step", "is": "a minimum", "lengths_Å": {"Si49–Ge41": 2.39}, "bonded_neighbours_Å": {"Ge41": "Si49 2.39, Ge56 2.44, Ge33 2.44, Ge36 2.45", "Si49": "F73 1.59, Si42 2.36, Ge41 2.39, Ge52 2.47"}, "loewdin_charges_e": {"Ge41": -0.07, "Si49": 0.76, "mean of all atoms": 0.04}, "gap_eV": {"r²SCAN+rVV10": 1.4, "HSE06-D3(BJ)": 1.82}, "band_edges_from_the_vacuum_eV": {"r²SCAN+rVV10": {"highest_filled": -7.02, "lowest_empty": -5.61}, "HSE06-D3(BJ)": {"highest_filled": -7.36, "lowest_empty": -5.54}}, "dipole_e_Å": -1.38}, {"state": "the arriving gas", "is": "an atom of F", "bonded_neighbours_Å": {"F81": "none"}, "loewdin_charges_e": {"F81": 0.0, "mean of all atoms": 0.0}, "moments_muB": {"molecule": 1.0, "F81": 1.0}}, {"state": "the path's start", "is": "no minimum, but the outer end of the line along which the etchant was led", "energy_eV": -0.18, "lengths_Å": {"Si49–F81": 4.32, "Si49–Ge41": 2.39}}, {"state": "the path's end", "is": "a minimum", "energy_eV": -3.85, "lengths_Å": {"Si49–F81": 1.59, "Si49–Ge41": 3.24}, "bonded_neighbours_Å": {"Ge41": "Ge36 2.42, Ge33 2.43, Ge56 2.44", "Si49": "F81 1.59, F73 1.60, Si42 2.39, Ge52 2.45", "F81": "Si49 1.59"}, "loewdin_charges_e": {"Ge41": -0.01, "Si49": 1.21, "F81": -0.44, "mean of all atoms": 0.04}, "moments_muB": {"cell": 1.0, "Ge41": 0.43}, "gap_eV": {"r²SCAN+rVV10": 0.47, "HSE06-D3(BJ)": 0.81}, "dipole_e_Å": -1.4}]}, "structures": {"about": "Positions in Å of the reacting groups and the atoms that hold them, with the vacuum along +z. The minima and saddles are r²SCAN+rVV10's. The slab is periodic in its plane, so two bonded atoms may be printed a cell apart.", "the path's start": "Ge33 2.73 5.49 12.60; Ge36 5.53 2.78 12.41; Ge41 4.20 4.11 13.98; Si42 6.97 6.86 13.83; Si49 6.05 5.11 15.11; Ge52 7.76 3.33 15.12; Ge56 3.26 2.16 15.12; F73 5.73 5.56 16.60; F81 3.26 4.87 18.40", "the path's end": "Ge33 2.71 5.50 12.58; Ge36 5.54 2.78 12.38; Ge41 4.19 4.10 13.89; Si42 6.96 6.83 13.92; Si49 6.61 5.27 15.69; Ge52 7.83 3.21 15.16; Ge56 3.28 2.19 15.10; F73 7.63 5.76 16.82; F81 5.22 5.23 16.45"}, "notes_on_the_results": {"doubts": ["The program warned of the electronic state or energy of the path's end (changed spin)."]}, "run_times": ["r²SCAN+rVV10 relaxation, with the learned potential PET-MAD choosing the steps, 4 runs (80 to 81 atoms): 42 to 2,827 s each on 16 vCPUs (AMD EPYC, Intel Xeon).", "r²SCAN+rVV10 single point, with a search for lower electronic states, 11 runs (80 to 81 atoms): 64 to 1,047 s each on 16 vCPUs (AMD EPYC, Intel Xeon).", "search for the step's paths with the learned potential PET-MAD and D3(BJ) (81 atoms): 2,713 s on 16 vCPUs (AMD EPYC).", "starts for a second search with the learned potential PET-MAD and D3(BJ) (81 atoms): 117 s on 8 vCPUs (AMD EPYC).", "searches for saddles and their ends with a learned potential, and not DFT (81 atoms): 35 s on one shared H100.", "single points on a second search's paths with the learned potential PET-MAD and D3(BJ) (81 atoms): 30 s on 4 vCPUs (AMD EPYC).", "r²SCAN+rVV10 relaxation of a molecule in the DFT code, with the learned potential PET-MAD choosing the steps (1 atoms): 19 s on 8 vCPUs (AMD EPYC).", "r²SCAN+rVV10 single point of a molecule in the DFT code, with a search for lower electronic states (1 atoms): 22 s on 8 vCPUs (AMD EPYC).", "r²SCAN+rVV10 search for saddles and their ends in the DFT code, with the learned potential PET-MAD choosing the steps (81 atoms): 7,557 s on 16 vCPUs (AMD EPYC).", "search for the lowest product with the learned potential PET-MAD and D3(BJ) (81 atoms): 104 s on 16 vCPUs (Intel Xeon).", "first guesses at the step's saddles with the learned potential PET-MAD and D3(BJ) (81 atoms): 88 s on 16 vCPUs (Intel Xeon).", "relaxations with a learned potential, and not DFT (81 atoms): 17 s on one shared H100.", "checks of the proposed structures with the learned potential PET-MAD and D3(BJ) (81 atoms): 29 s on 8 vCPUs (AMD EPYC).", "rev-vdW-DF2 single point of a molecule in the DFT code, with a search for lower electronic states (1 atoms): 17 s on 8 vCPUs (AMD EPYC).", "RPBE single point of a molecule in the DFT code, with a search for lower electronic states (1 atoms): 8 s on 8 vCPUs (AMD EPYC).", "HSE06-D3(BJ) single point of a molecule in the DFT code, with a search for lower electronic states (1 atoms): 10 s on 8 vCPUs (AMD EPYC).", "rev-vdW-DF2 single point, with a search for lower electronic states, 2 runs (80 to 81 atoms): 61 to 347 s each on 16 vCPUs (AMD EPYC, Intel Xeon).", "RPBE single point, with a search for lower electronic states, 2 runs (80 to 81 atoms): 67 to 101 s each on 16 vCPUs (AMD EPYC).", "HSE06-D3(BJ) single point, with a search for lower electronic states (80 atoms): 24 s on one H200.", "rev-vdW-DF2 single points on 5 structures in the DFT code, with a search for lower electronic states (81 atoms): 991 s on 16 vCPUs (Intel Xeon).", "RPBE single points on 5 structures in the DFT code, with a search for lower electronic states (81 atoms): 896 s on 16 vCPUs (Intel Xeon).", "HSE06-D3(BJ) single points on 5 structures in the DFT code, with a search for lower electronic states (81 atoms): 125 s on one H100.", "r²SCAN+rVV10 force constants by finite differences in the DFT code, 7 runs (80 to 81 atoms): 889 to 3,033 s each on 16 vCPUs (AMD EPYC, Intel Xeon, Intel Xeon 6975P-C).", "r²SCAN+rVV10 force constants by finite differences in the DFT code (1 atoms): 24 s on 8 vCPUs (AMD EPYC).", "search for open lines to the bond with the learned potential PET-MAD and D3(BJ) (81 atoms): 671 s on 16 vCPUs (AMD EPYC).", "r²SCAN+rVV10 search for a direct attack in the DFT code, with the learned potential PET-MAD choosing the steps, 5 runs (81 atoms): 1,150 to 7,057 s each on 16 vCPUs (AMD EPYC, Intel Xeon).", "search for an intact product with the learned potential PET-MAD and D3(BJ) (81 atoms): 301 s on 16 vCPUs (AMD EPYC).", "HSE06-D3(BJ) single point, with a search for lower electronic states (81 atoms): 25 s on one H100.", "single points of a molecule or a capped cluster in HSE06-D3(BJ), ωB97M-V, r²SCAN+rVV10, in a triple-zeta basis, in the DFT code, 3 runs (1 to 26 atoms): 3 to 68 s each on 8 vCPUs (AMD EPYC)."]}